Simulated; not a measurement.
{"title": "On LaCl₃(10-10), one La atom takes 1 dmae in exchange for the surface's halide", "sort": "ligand exchange", "process": "A model of a step in thermal atomic layer etching. Materials and reagents are varied systematically, so this pair needn't be a known or workable etch.", "surface": "LaCl₃(10-10). The reacting atom is one of the top La atoms, chosen for its low coordination. It starts with 8 Cl as neighbours, of which no Cl is terminal.", "notation": "Each energy is that of its equation's right side less the left, so it's negative where energy is released. What isn't in square brackets is a gas. dmae is 2-dimethylaminoethoxide.", "series": [{"series": "On chlorides, heavier halides and chlorinated surfaces, a metal atom takes 1 dmae in exchange for the surface's halide", "what_changes": "the surface", "here": "LaCl₃(10-10)"}, {"series": "On LaCl₃(10-10), one La atom takes 1 of an anionic ligand in exchange for the surface's halide", "what_changes": "the ligand", "here": "dmae"}, {"series": "On LaCl₃(10-10), one La atom takes one dmae after another", "what_changes": "their number", "here": 1}], "method": {"slab": "The slab was cut from the crystal, at r²SCAN+rVV10's lattice, as a stoichiometric and nonpolar one whose ending the learned potential PET-MAD chose. Both its sides were relaxed in r²SCAN+rVV10 before its lowest atoms were held. For this record DFT relaxed all but the 24 held atoms of the slab's 96 (La₂₄Cl₇₂), in a periodic cell of 14.92 by 15.09 Å at 60° (1.96 nm²) that is 32.5 Å high.", "dft": "Plane-wave PAW DFT in our DFT code, with a cutoff of 570 eV (around which the plane waves fade out), the Γ point alone, Gaussian smearing of 0.02 eV and a dipole correction. Each gas is one molecule in a box, at the same cutoff. Structures were converged on r²SCAN+rVV10's own forces, to 0.03 eV/Å unless a doubt says otherwise, by our optimiser, in which a learned potential only chooses the next point. Each energy is then a single point with a search for lower electronic states, magnetic ones included. The values in HSE06-D3(BJ), rev-vdW-DF2, RPBE and ωB97M-V are such single points on r²SCAN+rVV10's structures, and not those methods' own minima or saddles. RPBE has no dispersion term, so can put a state that dispersion binds, as it does a large adsorbed molecule, far too high.", "search": "Each changed surface was searched with the potential PET-MAD-S 1.6, learned from r²SCAN without spin, with D3(BJ) added, in 144 to 480 relaxations from random starts, short hot dynamics, ligands placed anew and hops of anions. Only forms in which every ligand is whole and bonded to the reacting atom, and no other metal atom has moved by over 1.6 Å, were counted. Those counts include a deeper search, from new starts and with more moves of anions, for the surface without its La atom and 3 Cl. The vacancy was also searched without the limit on moves, which gained 0.1 eV at most. Molecules' shapes and spins were searched with the learned potential OrbMol-v2. DFT relaxed the lowest one or few of each, and its own lowest is given. A lower form may exist.", "crystal": "The bulk crystal is LaCl₃ in the space group P6_3/m, relaxed in r²SCAN+rVV10, with a 4×4×5 mesh of k-points."}, "known_errors": ["This sort missed our check against the temperatures at which chlorosilanes and TiCl₄ begin to etch fluoride powders, which tests only an order. Over 17 cases, the energy of an atom's whole removal from one flat face in r²SCAN+rVV10 put 28 of 38 like pairs (74%) in the measured order, where the mark was 75% and chance gives 50%. Those cases rest on seven slabs, and no other ligand or sort of surface was tested.", "A search with twice the effort and another seed led DFT to a form of one of the changed surfaces over 0.1 eV lower in 11 of 46 repeated cases (by up to 1.33 eV). Those repeats were made without any deeper search. On halides, slabs with 1.5 to 2.1 times the atoms changed 12 cases' energies by 0.076 eV on average (2.1% of their mean size), and by at most 0.22. VASP, on the same structures and where it found the same total moments, changed 26 cases' energies by 0.035 eV on average (1.3% of their mean size), and by at most 0.18. A finer k-mesh changed 24 cases' energies by 0.007 eV on average (0.2% of their mean size), and by at most 0.08.", "With two or more ligands on the atom, one search alone can miss a far lower form. ", "Molecules and crystals passed our check of the changes between like cases, against measured or tabulated enthalpies, which include the vibrations that these energies lack. r²SCAN+rVV10's mean errors, with their shares of the enthalpies' mean size, were 0.17 eV (5%) for 19 sublimations of halides, 0.10 eV (9%) for 13 gaseous dimers and adducts, 0.31 eV (33%) for 9 gas reactions that each exchange two to four F for Cl (half of it from InF₃ alone) and 0.33 eV (35%) for 4 reactions that form gaseous acetylacetonates. In the first two groups its values mostly lie above the enthalpies. On r²SCAN+rVV10's structures the four shares were 4, 8, 50 and 52% in HSE06-D3(BJ); 11, 10, 39 and 46% in rev-vdW-DF2; 43, 42, 41 and 53% in RPBE; 4, 5, 35 and 24% in ωB97M-V.", "Energies are electronic ones, extrapolated to no smearing, with no zero-point, thermal or entropy terms and no spin–orbit coupling. They hold for this slab and coverage, and the slab's size wasn't varied for this case.", "These are differences between minima. No barrier was calculated, nor any decomposition of the ligands, and each gas is the one written molecule, though some would condense or form larger ones."], "values": [{"quantity": "energy to take up the last ligand from its acid", "definition": "[the starting surface] + Hdmae → [the surface with 1 dmae on its La atom and 1 Cl fewer] + HCl", "eV": {"r²SCAN+rVV10": -0.28, "HSE06-D3(BJ)": -0.23, "rev-vdW-DF2": -0.28, "RPBE": 0.45, "ωB97M-V": -0.36}, "agreement": "The 4 methods with dispersion agree on the sign, and span 0.13 eV, or 46% of r²SCAN+rVV10's value. RPBE, without dispersion, has the opposite sign to r²SCAN+rVV10."}, {"quantity": "energy for the atom to leave with its ligands", "definition": "[the surface with 1 dmae on its La atom and 1 Cl fewer] → [the surface without its La atom and 3 Cl] + LaCl₂(dmae)", "eV": {"r²SCAN+rVV10": 4.85, "HSE06-D3(BJ)": 5.02, "rev-vdW-DF2": 4.4, "RPBE": 1.76, "ωB97M-V": 5.4}, "agreement": "The 4 methods with dispersion agree on the sign, and span 1.00 eV, or 21% of r²SCAN+rVV10's value. RPBE, without dispersion, has the same sign as r²SCAN+rVV10."}, {"quantity": "energy for the atom to leave as its plain halide", "definition": "[the starting surface] → [the surface without its La atom and 3 Cl] + LaCl₃", "eV": {"r²SCAN+rVV10": 4.93, "HSE06-D3(BJ)": 5.1, "rev-vdW-DF2": 4.51, "RPBE": 2.21, "ωB97M-V": 5.44}, "agreement": "The 4 methods with dispersion agree on the sign, and span 0.93 eV, or 19% of r²SCAN+rVV10's value. RPBE, without dispersion, has the same sign as r²SCAN+rVV10."}, {"quantity": "energy of the whole removal from this site", "definition": "[the starting surface] + Hdmae → [the surface without its La atom and 3 Cl] + LaCl₂(dmae) + HCl", "eV": {"r²SCAN+rVV10": 4.57, "HSE06-D3(BJ)": 4.8, "rev-vdW-DF2": 4.12, "RPBE": 2.21, "ωB97M-V": 5.04}, "agreement": "The 4 methods with dispersion agree on the sign, and span 0.92 eV, or 20% of r²SCAN+rVV10's value. RPBE, without dispersion, has the same sign as r²SCAN+rVV10."}, {"quantity": "energy of the whole removal from the bulk crystal", "definition": "[one La atom's share of the bulk crystal] + Hdmae → LaCl₂(dmae) + HCl", "eV": {"r²SCAN+rVV10": 3.13, "HSE06-D3(BJ)": 3.35, "rev-vdW-DF2": 2.8, "RPBE": 1.5, "ωB97M-V": 3.4}, "agreement": "The 4 methods with dispersion agree on the sign, and span 0.60 eV, or 19% of r²SCAN+rVV10's value. RPBE, without dispersion, has the same sign as r²SCAN+rVV10."}], "states": {"about": "All of these are r²SCAN+rVV10's, unless a key names another method. An atom's number is its place in the cell, and a bonded neighbour is any atom within about 1.3 times the sum of the covalent radii. A slab's gap and edges are those of the whole thin slab at its k-points, surface states and underside included, so they aren't the material's own. Where a molecule has no bound empty level, its LUMO is a state of its box. The dipole is the whole cell's, and is positive where its positive end is on top. Numbers differ from state to state. Positions are those of the reacting atom, its ligands and their bonded neighbours, or of the atoms around a vacancy, with the vacuum along +z.", "each": [{"state": "the starting surface", "formula": "La₂₄Cl₇₂", "bonded_neighbours_Å": {"La22": "8 Cl at 2.87 to 3.00"}, "bonds_that_tie_it_to_the_surface_Å": {"La22": [2.87, 2.87, 2.89, 2.93, 2.95, 2.95, 3.0, 3.0]}, "bader_charges_e": {"La22": 2.14}, "gap_eV": {"r²SCAN+rVV10": 4.34, "HSE06-D3(BJ)": 5.71}, "band_edges_from_the_vacuum_eV": {"r²SCAN+rVV10": {"highest_filled": -8.01, "lowest_empty": -3.68}, "HSE06-D3(BJ)": {"highest_filled": -8.57, "lowest_empty": -2.87}}, "dipole_e_Å": -0.01, "positions_Å": "La22 11.19 1.09 16.20; Cl56 10.42 -1.09 14.37; Cl57 13.23 -1.09 16.48; Cl65 12.98 1.09 13.88; Cl75 10.42 3.28 14.37; Cl76 13.23 3.28 16.48; Cl77 8.31 1.09 15.90; Cl85 10.32 -1.09 17.85; Cl89 10.31 3.28 17.85"}, {"state": "the surface with 1 dmae on its La atom and 1 Cl fewer", "formula": "La₂₄C₄H₁₀NOCl₇₁", "other_starts_relaxed_by_dft_lie_higher_by_eV": [0.0, 0.0, 0.07], "bonded_neighbours_Å": {"La22": "O96 2.44, N99 2.80, Cl77 2.91, Cl85 2.97, Cl75 3.01, Cl76 3.02, Cl65 3.04, Cl57 3.11, Cl56 3.13"}, "bonds_that_tie_it_to_the_surface_Å": {"La22": [2.91, 2.97, 3.01, 3.02, 3.04, 3.11, 3.13]}, "ligands'_bonds_to_metal_atoms_Å": ["dmae: O96–La20 2.38, O96–La22 2.44, N99–La22 2.80"], "rise_from_its_starting_place_Å": 0.22, "bader_charges_e": {"La22": 2.17, "O96": -1.21, "N99": -1.07, "sum over the ligands": -0.61}, "gap_eV": {"r²SCAN+rVV10": 4.14, "HSE06-D3(BJ)": 5.64}, "band_edges_from_the_vacuum_eV": {"r²SCAN+rVV10": {"highest_filled": -7.01, "lowest_empty": -2.87}, "HSE06-D3(BJ)": {"highest_filled": -7.7, "lowest_empty": -2.05}}, "dipole_e_Å": 0.87, "positions_Å": "La20 11.17 5.39 16.13; La22 11.19 1.24 16.42; Cl56 10.42 -1.04 14.42; Cl57 13.22 -1.12 16.52; Cl65 13.00 1.11 13.98; Cl75 10.44 3.24 14.31; Cl76 13.35 3.35 16.45; Cl77 8.32 1.15 15.97; Cl85 10.23 -1.20 17.82; O96 10.51 3.42 17.28; C97 10.52 3.74 18.66; C98 11.73 3.12 19.34; N99 11.77 1.66 19.12; C100 13.13 1.16 19.39; C101 10.83 1.02 20.06; H102 9.58 3.42 19.12; H103 10.56 4.83 18.82; H104 11.71 3.34 20.42; H105 12.64 3.55 18.93; H106 13.15 0.08 19.25; H107 13.84 1.61 18.70; H108 13.44 1.39 20.42; H109 10.92 -0.06 20.00; H110 11.05 1.34 21.09; H111 9.80 1.28 19.82"}, {"state": "Hdmae", "formula": "C₄H₁₁NO", "bonded_neighbours_Å": {"H1": "O2 0.97"}, "bader_charges_e": {"H1": 0.57, "O2": -1.14, "N5": -1.05}}, {"state": "HCl", "formula": "HCl", "bonded_neighbours_Å": {"H1": "Cl2 1.28"}, "bader_charges_e": {"H1": 0.29, "Cl2": -0.29}}, {"state": "the surface without its La atom and 3 Cl", "formula": "La₂₃Cl₆₉", "other_starts_relaxed_by_dft_lie_higher_by_eV": [0.01, 0.19, 0.56], "bonded_neighbours_Å": {"Cl55": "La13 2.77, La14 2.88", "Cl73": "La21 2.77, La20 2.88", "Cl63": "La17 2.80, La16 2.80", "Cl85": "La20 2.76, La16 2.98", "Cl81": "La14 2.76, La17 2.98", "La14": "Cl81 2.76, Cl54 2.85, Cl55 2.88, Cl59 2.89, Cl82 2.90, Cl56 2.90, Cl76 2.94", "La20": "Cl85 2.76, Cl61 2.85, Cl73 2.88, Cl84 2.89, Cl68 2.89, Cl70 2.90, Cl69 2.93", "La16": "9 Cl at 2.80 to 3.09"}, "gap_eV": {"r²SCAN+rVV10": 4.16, "HSE06-D3(BJ)": 5.48}, "dipole_e_Å": 0.16, "positions_Å": "La14 18.58 9.74 15.98; La16 22.20 16.32 14.21; La20 18.58 18.67 15.98; Cl55 17.50 12.23 15.02; Cl63 20.38 14.20 14.05; Cl73 17.50 16.18 15.02; Cl81 20.50 11.62 16.61; Cl85 20.50 16.79 16.61"}, {"state": "LaCl₂(dmae)", "formula": "LaC₄H₁₀NOCl₂", "bonded_neighbours_Å": {"La1": "O4 2.15, N7 2.62, Cl3 2.65, Cl2 2.66, C5 3.20"}, "bader_charges_e": {"La1": 2.07, "Cl2": -0.75, "Cl3": -0.74, "O4": -1.21, "N7": -1.08}, "homo_lumo_gap_eV": {"r²SCAN+rVV10": 4.98, "HSE06-D3(BJ)": 5.87}, "positions_Å": "La1 7.46 8.89 8.97; Cl2 6.40 6.54 9.63; Cl3 8.06 9.51 6.47; O4 8.62 10.00 10.40; C5 10.00 9.93 10.62; C6 10.65 9.12 9.51; N7 9.87 7.89 9.25; C8 10.40 7.18 8.08; C9 9.88 6.99 10.42; H10 10.45 10.94 10.62; H11 10.21 9.49 11.60; H12 11.70 8.87 9.75; H13 10.64 9.69 8.58; H14 11.43 6.83 8.26; H15 10.38 7.84 7.21; H16 9.77 6.31 7.87; H17 9.34 6.08 10.18; H18 10.91 6.74 10.71; H19 9.39 7.47 11.27"}, {"state": "LaCl₃", "formula": "LaCl₃", "bonded_neighbours_Å": {"La1": "Cl3 2.58, Cl4 2.58, Cl2 2.58"}, "bader_charges_e": {"La1": 2.07, "Cl4": -0.69}}]}, "run_times": ["r²SCAN+rVV10 relaxation in our DFT code, with the learned potential PET-MAD choosing the steps, 13 runs (92 to 111 atoms): 38 to 264 s each on 16 vCPUs (AMD EPYC, Intel Xeon).", "r²SCAN+rVV10 single point in our DFT code, with a search for lower electronic states, 13 runs (92 to 111 atoms): 76 to 334 s each on 16 vCPUs (AMD EPYC, Intel Xeon).", "search for low forms with the learned potential PET-MAD and D3(BJ), 5 runs (92 to 111 atoms): 737 to 2,035 s each on 16 vCPUs (AMD EPYC, Intel Xeon).", "search for low forms with the learned potential PET-MAD and D3(BJ) (96 atoms): 1,406 s on 32 vCPUs (AMD EPYC).", "rev-vdW-DF2 single point in our DFT code, with a search for lower electronic states, 4 runs (92 to 111 atoms): 58 to 166 s each on 16 vCPUs (AMD EPYC, Intel Xeon).", "RPBE single point in our DFT code, with a search for lower electronic states, 4 runs (92 to 111 atoms): 40 to 163 s each on 16 vCPUs (AMD EPYC, Intel Xeon).", "HSE06-D3(BJ) single point in our DFT code, with a search for lower electronic states, 3 runs (92 to 96 atoms): 18 to 22 s each on one H200.", "ωB97M-V single point in our DFT code, with a search for lower electronic states, 2 runs (96 to 111 atoms): 46 to 58 s each on one H100.", "HSE06-D3(BJ) single point in our DFT code, with a search for lower electronic states (111 atoms): 22 s on one H100.", "search for a molecule's low forms with the learned potential OrbMol-v2, 4 runs (2 to 19 atoms): 9 to 43 s each on 8 vCPUs (AMD EPYC, Intel Xeon).", "r²SCAN+rVV10 relaxation of a molecule in our DFT code, with the learned potential OrbMol-v2 choosing the steps, 4 runs (2 to 19 atoms): 13 to 107 s each on 16 vCPUs (AMD EPYC, Intel Xeon).", "r²SCAN+rVV10 single point of a molecule in our DFT code, with a search for lower electronic states, 3 runs (2 to 17 atoms): 37 to 51 s each on 8 vCPUs (AMD EPYC).", "rev-vdW-DF2 single point of a molecule in our DFT code, with a search for lower electronic states, 3 runs (2 to 17 atoms): 21 to 31 s each on 8 vCPUs (AMD EPYC).", "RPBE single point of a molecule in our DFT code, with a search for lower electronic states, 3 runs (2 to 17 atoms): 9 to 18 s each on 8 vCPUs (AMD EPYC).", "HSE06-D3(BJ) single point of a molecule in our DFT code, with a search for lower electronic states (17 atoms): 17 s on one H200.", "ωB97M-V single point of a molecule in our DFT code, with a search for lower electronic states (17 atoms): 19 s on one H200.", "HSE06-D3(BJ) single point of a molecule in our DFT code, with a search for lower electronic states, 2 runs (2 to 4 atoms): 17 to 31 s each on 8 vCPUs (AMD EPYC).", "ωB97M-V single point of a molecule in our DFT code, with a search for lower electronic states, 2 runs (2 to 4 atoms): 60 to 78 s each on 8 vCPUs (AMD EPYC).", "ωB97M-V single point in our DFT code, with a search for lower electronic states, 2 runs (92 atoms): 45 to 48 s each on one H200.", "r²SCAN+rVV10 single point of a molecule in our DFT code, with a search for lower electronic states (19 atoms): 95 s on 16 vCPUs (Intel Xeon).", "rev-vdW-DF2 single point of a molecule in our DFT code, with a search for lower electronic states (19 atoms): 63 s on 16 vCPUs (Intel Xeon).", "RPBE single point of a molecule in our DFT code, with a search for lower electronic states (19 atoms): 44 s on 16 vCPUs (AMD EPYC).", "HSE06-D3(BJ) single point of a molecule in our DFT code, with a search for lower electronic states (19 atoms): 12 s on one H100.", "ωB97M-V single point of a molecule in our DFT code, with a search for lower electronic states (19 atoms): 28 s on one H100.", "r²SCAN+rVV10 single point of the bulk crystal in our DFT code, with a search for lower electronic states (8 atoms): 7 s on 16 vCPUs (AMD EPYC).", "rev-vdW-DF2 single point of the bulk crystal in our DFT code, with a search for lower electronic states (8 atoms): 5 s on 16 vCPUs (AMD EPYC).", "RPBE single point of the bulk crystal in our DFT code, with a search for lower electronic states (8 atoms): 5 s on 16 vCPUs (AMD EPYC).", "HSE06-D3(BJ) single point of the bulk crystal in our DFT code, with a search for lower electronic states (8 atoms): 97 s on 16 vCPUs (AMD EPYC).", "ωB97M-V single point of the bulk crystal in our DFT code, with a search for lower electronic states (8 atoms): 18 s on one H200."]}